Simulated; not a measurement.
{"formula": "Bi12FeO20", "space_group": "I222", "property": "infrared spectrum", "method": {"name": "r²SCAN+U (U = 2.5 eV on Fe), from the harmonic vibrations at Γ and the Born charges, with those charges from Berry phases, and with the electronic permittivity in HSE06", "program": "dft", "known_error": "In our tests of r²SCAN on 200 measured infrared and Raman lines of 41 crystals, half of the frequencies were within 1.6% and nine in ten within 7%, soft ones worst, but no intensity was compared with a measurement; none of those tests was on a magnet."}, "notes": ["In our tests HSE06's electronic permittivity was 5% below the measured one in MnO, and 7 to 25% below PBEsol+U's in four oxides.", "By symmetry, the optical modes are 24A, seen in Raman spectra alone; and 24B1 + 24B2 + 24B3, seen in both Raman and infrared spectra.", "Only a few kinds of bond are examined in naming a mode's motion, so it may also stretch others.", "The lines are at their harmonic, transverse frequencies. Stability away from Γ wasn't calculated. Intensities are areas, averaged over directions and for a mole of the formula as it's written. A relative one has the largest as 100, and is null where symmetry forbids the line. Brackets give the direction of the field that is absorbed. Only the main shares of the kinetic energy are given.", "The values leave out spin–orbit coupling.", "The remaining notes are on the crystal's structure and ground state.", "In our tests on oxides, the gap in r²SCAN with a U missed measured ones by 0.5 eV on average, and was about as often too wide as too narrow.", "r²SCAN+U can choose the wrong magnetic order, or give one to a crystal that really has none.", "With a U, an order of the d orbitals can distort a crystal far more than it really does."], "caution": "Some of these results are doubtful; see the notes after them.", "structure": {"cell": {"a": 10.168, "b": 10.181, "c": 10.26}, "sites": [["Bi", "8k", 0.0177, 0.1761, 0.6811], ["Bi", "8k", 0.1752, 0.3183, 0.9825], ["Bi", "8k", 0.1805, 0.4829, 0.322], ["Fe", "2a", 0, 0, 0], ["O", "8k", 0.0112, 0.3688, 0.2558], ["O", "8k", 0.0864, 0.1103, 0.1078], ["O", "8k", 0.136, 0.2518, 0.5123], ["O", "8k", 0.1959, 0.1969, 0.8031], ["O", "8k", 0.2469, 0.4894, 0.8675]], "relaxed_in": "r²SCAN+U (U = 2.5 eV on Fe)", "starting_structure": "a guess, made by putting other elements into another crystal's structure, and relaxing or resizing it with learned potentials"}, "values": {"infrared_active_lines": 72, "strongest_line_cm-1": 301, "its_intensity_km_per_mol": 2882, "total_intensity_km_per_mol": 34994, "highest_polar_longitudinal_frequency_cm-1": 650, "lines": [{"frequency_cm-1": 36, "symmetry": "B1 (∥ c)", "relative_intensity": 8, "raman_active": true, "kinetic_energy": "Bi 93%"}, {"frequency_cm-1": 39, "symmetry": "B3 (∥ a)", "relative_intensity": 13, "raman_active": true, "kinetic_energy": "Bi 86%"}, {"frequency_cm-1": 44, "symmetry": "B2 (∥ b)", "relative_intensity": 6, "raman_active": true, "kinetic_energy": "Bi 93%"}, {"frequency_cm-1": 45, "symmetry": "B3 (∥ a)", "relative_intensity": 3, "raman_active": true, "kinetic_energy": "Bi 88%"}, {"frequency_cm-1": 50, "symmetry": "B2 (∥ b)", "relative_intensity": 0, "raman_active": true, "kinetic_energy": "Bi 97%"}, {"frequency_cm-1": 51, "symmetry": "B1 (∥ c)", "relative_intensity": 2, "raman_active": true, "kinetic_energy": "Bi 96%"}, {"frequency_cm-1": 52, "symmetry": "B1 (∥ c)", "relative_intensity": 1, "raman_active": true, "kinetic_energy": "Bi 92%"}, {"frequency_cm-1": 54, "symmetry": "B3 (∥ a)", "relative_intensity": 0, "raman_active": true, "kinetic_energy": "Bi 95%"}, {"frequency_cm-1": 55, "symmetry": "B2 (∥ b)", "relative_intensity": 1, "raman_active": true, "kinetic_energy": "Bi 91%"}, {"frequency_cm-1": 62, "symmetry": "A", "relative_intensity": null, "raman_active": true, "kinetic_energy": "Bi 90%"}, {"frequency_cm-1": 66, "symmetry": "A", "relative_intensity": null, "raman_active": true, "kinetic_energy": "Bi 97%"}, {"frequency_cm-1": 67, "symmetry": "A", "relative_intensity": null, "raman_active": true, "kinetic_energy": "Bi 98%"}, {"frequency_cm-1": 78, "symmetry": "B1 (∥ c)", "relative_intensity": 0, "raman_active": true, "kinetic_energy": "Bi 78%, O 20%"}, {"frequency_cm-1": 81, "symmetry": "B2 (∥ b)", "relative_intensity": 4, "raman_active": true, "kinetic_energy": "Bi 91%"}, {"frequency_cm-1": 83, "symmetry": "B3 (∥ a)", "relative_intensity": 24, "raman_active": true, "kinetic_energy": "Bi 67%, O 29%"}, {"frequency_cm-1": 84, "symmetry": "B3 (∥ a)", "relative_intensity": 0, "raman_active": true, "kinetic_energy": "Bi 87%"}, {"frequency_cm-1": 85, "symmetry": "A", "relative_intensity": null, "raman_active": true, "kinetic_energy": "Bi 94%"}, {"frequency_cm-1": 87, "symmetry": "A", "relative_intensity": null, "raman_active": true, "kinetic_energy": "Bi 85%, O 15%"}, {"frequency_cm-1": 91, "symmetry": "A", "relative_intensity": null, "raman_active": true, "kinetic_energy": "Bi 90%"}, {"frequency_cm-1": 98, "symmetry": "B1 (∥ c)", "relative_intensity": 6, "raman_active": true, "kinetic_energy": "Bi 90%"}, {"frequency_cm-1": 99, "symmetry": "B2 (∥ b)", "relative_intensity": 36, "raman_active": true, "kinetic_energy": "Bi 62%, O 28%"}, {"frequency_cm-1": 100, "symmetry": "B3 (∥ a)", "relative_intensity": 0, "raman_active": true, "kinetic_energy": "Bi 79%, O 17%"}, {"frequency_cm-1": 101, "symmetry": "B2 (∥ b)", "relative_intensity": 8, "raman_active": true, "kinetic_energy": "Bi 75%, O 20%"}, {"frequency_cm-1": 106, "symmetry": "B1 (∥ c)", "relative_intensity": 17, "raman_active": true, "kinetic_energy": "Bi 78%, O 20%"}, {"frequency_cm-1": 109, "symmetry": "B1 (∥ c)", "relative_intensity": 9, "raman_active": true, "kinetic_energy": "Bi 76%, O 18%"}, {"frequency_cm-1": 111, "symmetry": "B3 (∥ a)", "relative_intensity": 2, "raman_active": true, "kinetic_energy": "Bi 89%"}, {"frequency_cm-1": 112, "symmetry": "B2 (∥ b)", "relative_intensity": 2, "raman_active": true, "kinetic_energy": "Bi 91%"}, {"frequency_cm-1": 117, "symmetry": "B1 (∥ c)", "relative_intensity": 36, "raman_active": true, "kinetic_energy": "Bi 41%, O 37%, Fe 22%"}, {"frequency_cm-1": 118, "symmetry": "B3 (∥ a)", "relative_intensity": 20, "raman_active": true, "kinetic_energy": "Bi 39%, O 34%, Fe 26%"}, {"frequency_cm-1": 124, "symmetry": "B2 (∥ b)", "relative_intensity": 11, "raman_active": true, "kinetic_energy": "Bi 60%, O 24%, Fe 16%"}, {"frequency_cm-1": 126, "symmetry": "B3 (∥ a)", "relative_intensity": 2, "raman_active": true, "kinetic_energy": "Bi 85%"}, {"frequency_cm-1": 128, "symmetry": "A", "relative_intensity": null, "raman_active": true, "kinetic_energy": "Bi 92%"}, {"frequency_cm-1": 129, "symmetry": "A", "relative_intensity": null, "raman_active": true, "kinetic_energy": "Bi 91%"}, {"frequency_cm-1": 130, "symmetry": "B2 (∥ b)", "relative_intensity": 4, "raman_active": true, "kinetic_energy": "Bi 77%, O 20%"}, {"frequency_cm-1": 132, "symmetry": "B1 (∥ c)", "relative_intensity": 5, "raman_active": true, "kinetic_energy": "Bi 77%, O 19%"}, {"frequency_cm-1": 145, "symmetry": "A", "relative_intensity": null, "raman_active": true, "kinetic_energy": "Bi 81%, O 19%"}, {"frequency_cm-1": 157, "symmetry": "B3 (∥ a)", "relative_intensity": 0, "raman_active": true, "kinetic_energy": "O 76%, Bi 23%", "motion": "turns FeO₄ groups"}, {"frequency_cm-1": 158, "symmetry": "B1 (∥ c)", "relative_intensity": 21, "raman_active": true, "kinetic_energy": "O 75%, Bi 22%"}, {"frequency_cm-1": 163, "symmetry": "A", "relative_intensity": null, "raman_active": true, "kinetic_energy": "O 76%, Bi 24%"}, {"frequency_cm-1": 166, "symmetry": "B2 (∥ b)", "relative_intensity": 0, "raman_active": true, "kinetic_energy": "O 92%", "motion": "turns FeO₄ groups"}, {"frequency_cm-1": 188, "symmetry": "B3 (∥ a)", "relative_intensity": 2, "raman_active": true, "kinetic_energy": "O 93%"}, {"frequency_cm-1": 190, "symmetry": "B2 (∥ b)", "relative_intensity": 12, "raman_active": true, "kinetic_energy": "O 91%"}, {"frequency_cm-1": 191, "symmetry": "B1 (∥ c)", "relative_intensity": 0, "raman_active": true, "kinetic_energy": "O 93%"}, {"frequency_cm-1": 196, "symmetry": "A", "relative_intensity": null, "raman_active": true, "kinetic_energy": "O 95%", "motion": "bends FeO₄ groups"}, {"frequency_cm-1": 200, "symmetry": "B2 (∥ b)", "relative_intensity": 0, "raman_active": true, "kinetic_energy": "O 87%"}, {"frequency_cm-1": 203, "symmetry": "B3 (∥ a)", "relative_intensity": 7, "raman_active": true, "kinetic_energy": "O 81%, Bi 19%"}, {"frequency_cm-1": 215, "symmetry": "B1 (∥ c)", "relative_intensity": 2, "raman_active": true, "kinetic_energy": "O 81%, Bi 19%"}, {"frequency_cm-1": 220, "symmetry": "B3 (∥ a)", "relative_intensity": 96, "raman_active": true, "kinetic_energy": "O 72%, Fe 22%"}, {"frequency_cm-1": 223, "symmetry": "B1 (∥ c)", "relative_intensity": 43, "raman_active": true, "kinetic_energy": "O 92%"}, {"frequency_cm-1": 232, "symmetry": "B2 (∥ b)", "relative_intensity": 34, "raman_active": true, "kinetic_energy": "O 93%"}, {"frequency_cm-1": 236, "symmetry": "A", "relative_intensity": null, "raman_active": true, "kinetic_energy": "O 96%"}, {"frequency_cm-1": 249, "symmetry": "B3 (∥ a)", "relative_intensity": 0, "raman_active": true, "kinetic_energy": "O 85%"}, {"frequency_cm-1": 270, "symmetry": "B1 (∥ c)", "relative_intensity": 4, "raman_active": true, "kinetic_energy": "O 94%"}, {"frequency_cm-1": 271, "symmetry": "A", "relative_intensity": null, "raman_active": true, "kinetic_energy": "O 93%"}, {"frequency_cm-1": 271, "symmetry": "B2 (∥ b)", "relative_intensity": 5, "raman_active": true, "kinetic_energy": "O 89%"}, {"frequency_cm-1": 277, "symmetry": "A", "relative_intensity": null, "raman_active": true, "kinetic_energy": "O 91%"}, {"frequency_cm-1": 279, "symmetry": "B2 (∥ b)", "relative_intensity": 20, "raman_active": true, "kinetic_energy": "O 95%"}, {"frequency_cm-1": 288, "symmetry": "B3 (∥ a)", "relative_intensity": 17, "raman_active": true, "kinetic_energy": "O 92%"}, {"frequency_cm-1": 289, "symmetry": "B1 (∥ c)", "relative_intensity": 0, "raman_active": true, "kinetic_energy": "O 95%"}, {"frequency_cm-1": 299, "symmetry": "B1 (∥ c)", "relative_intensity": 99, "raman_active": true, "kinetic_energy": "O 84%"}, {"frequency_cm-1": 301, "symmetry": "B2 (∥ b)", "relative_intensity": 100, "raman_active": true, "kinetic_energy": "O 84%", "motion": "stretches Bi–O"}, {"frequency_cm-1": 301, "symmetry": "A", "relative_intensity": null, "raman_active": true, "kinetic_energy": "O 98%"}, {"frequency_cm-1": 313, "symmetry": "B3 (∥ a)", "relative_intensity": 35, "raman_active": true, "kinetic_energy": "O 89%"}, {"frequency_cm-1": 322, "symmetry": "A", "relative_intensity": null, "raman_active": true, "kinetic_energy": "O 92%", "motion": "stretches Bi–O"}, {"frequency_cm-1": 352, "symmetry": "B2 (∥ b)", "relative_intensity": 4, "raman_active": true, "kinetic_energy": "O 94%", "motion": "stretches Bi–O"}, {"frequency_cm-1": 354, "symmetry": "B3 (∥ a)", "relative_intensity": 19, "raman_active": true, "kinetic_energy": "O 94%", "motion": "stretches Bi–O"}, {"frequency_cm-1": 356, "symmetry": "A", "relative_intensity": null, "raman_active": true, "kinetic_energy": "O 95%", "motion": "stretches Bi–O"}, {"frequency_cm-1": 366, "symmetry": "B3 (∥ a)", "relative_intensity": 3, "raman_active": true, "kinetic_energy": "O 94%", "motion": "stretches Bi–O"}, {"frequency_cm-1": 367, "symmetry": "B1 (∥ c)", "relative_intensity": 2, "raman_active": true, "kinetic_energy": "O 95%", "motion": "stretches Bi–O"}, {"frequency_cm-1": 369, "symmetry": "A", "relative_intensity": null, "raman_active": true, "kinetic_energy": "O 95%", "motion": "stretches Bi–O"}, {"frequency_cm-1": 376, "symmetry": "B2 (∥ b)", "relative_intensity": 0, "raman_active": true, "kinetic_energy": "O 93%", "motion": "stretches Bi–O"}, {"frequency_cm-1": 378, "symmetry": "B1 (∥ c)", "relative_intensity": 0, "raman_active": true, "kinetic_energy": "O 94%", "motion": "stretches Bi–O"}, {"frequency_cm-1": 449, "symmetry": "A", "relative_intensity": null, "raman_active": true, "kinetic_energy": "O 98%", "motion": "stretches Bi–O"}, {"frequency_cm-1": 455, "symmetry": "B1 (∥ c)", "relative_intensity": 49, "raman_active": true, "kinetic_energy": "O 96%", "motion": "stretches Bi–O"}, {"frequency_cm-1": 455, "symmetry": "B2 (∥ b)", "relative_intensity": 52, "raman_active": true, "kinetic_energy": "O 96%", "motion": "stretches Bi–O"}, {"frequency_cm-1": 457, "symmetry": "B3 (∥ a)", "relative_intensity": 65, "raman_active": true, "kinetic_energy": "O 97%", "motion": "stretches Bi–O"}, {"frequency_cm-1": 457, "symmetry": "A", "relative_intensity": null, "raman_active": true, "kinetic_energy": "O 98%", "motion": "stretches Bi–O"}, {"frequency_cm-1": 478, "symmetry": "B3 (∥ a)", "relative_intensity": 6, "raman_active": true, "kinetic_energy": "O 95%", "motion": "stretches Bi–O"}, {"frequency_cm-1": 488, "symmetry": "B1 (∥ c)", "relative_intensity": 3, "raman_active": true, "kinetic_energy": "O 95%", "motion": "stretches Bi–O"}, {"frequency_cm-1": 490, "symmetry": "B2 (∥ b)", "relative_intensity": 2, "raman_active": true, "kinetic_energy": "O 93%", "motion": "stretches Bi–O"}, {"frequency_cm-1": 520, "symmetry": "B2 (∥ b)", "relative_intensity": 69, "raman_active": true, "kinetic_energy": "O 94%", "motion": "stretches Bi–O"}, {"frequency_cm-1": 523, "symmetry": "B1 (∥ c)", "relative_intensity": 60, "raman_active": true, "kinetic_energy": "O 93%", "motion": "stretches Bi–O"}, {"frequency_cm-1": 527, "symmetry": "B3 (∥ a)", "relative_intensity": 46, "raman_active": true, "kinetic_energy": "O 97%", "motion": "stretches Bi–O"}, {"frequency_cm-1": 539, "symmetry": "B1 (∥ c)", "relative_intensity": 0, "raman_active": true, "kinetic_energy": "O 83%, Fe 16%", "motion": "stretches Bi–O"}, {"frequency_cm-1": 542, "symmetry": "B3 (∥ a)", "relative_intensity": 4, "raman_active": true, "kinetic_energy": "O 90%", "motion": "stretches Fe–O antisymmetrically"}, {"frequency_cm-1": 548, "symmetry": "B2 (∥ b)", "relative_intensity": 6, "raman_active": true, "kinetic_energy": "O 81%, Fe 18%", "motion": "stretches Bi–O"}, {"frequency_cm-1": 552, "symmetry": "A", "relative_intensity": null, "raman_active": true, "kinetic_energy": "O 97%", "motion": "stretches Bi–O"}, {"frequency_cm-1": 577, "symmetry": "B2 (∥ b)", "relative_intensity": 33, "raman_active": true, "kinetic_energy": "O 93%", "motion": "stretches Bi–O"}, {"frequency_cm-1": 581, "symmetry": "B3 (∥ a)", "relative_intensity": 23, "raman_active": true, "kinetic_energy": "O 95%", "motion": "stretches Bi–O"}, {"frequency_cm-1": 588, "symmetry": "B1 (∥ c)", "relative_intensity": 41, "raman_active": true, "kinetic_energy": "O 89%", "motion": "stretches Bi–O"}, {"frequency_cm-1": 615, "symmetry": "A", "relative_intensity": null, "raman_active": true, "kinetic_energy": "O 99%", "motion": "stretches Fe–O symmetrically"}, {"frequency_cm-1": 620, "symmetry": "B3 (∥ a)", "relative_intensity": 0, "raman_active": true, "kinetic_energy": "O 94%", "motion": "stretches Bi–O"}, {"frequency_cm-1": 626, "symmetry": "A", "relative_intensity": null, "raman_active": true, "kinetic_energy": "O 97%", "motion": "stretches Bi–O"}, {"frequency_cm-1": 630, "symmetry": "B2 (∥ b)", "relative_intensity": 4, "raman_active": true, "kinetic_energy": "O 86%", "motion": "stretches Bi–O"}, {"frequency_cm-1": 634, "symmetry": "A", "relative_intensity": null, "raman_active": true, "kinetic_energy": "O 98%", "motion": "stretches Bi–O"}, {"frequency_cm-1": 635, "symmetry": "B1 (∥ c)", "relative_intensity": 4, "raman_active": true, "kinetic_energy": "O 89%", "motion": "stretches Bi–O"}]}, "ground_state": {"method": "r²SCAN+U", "program": "dft", "energy_above_hull_meV_per_atom": 18, "magnetic_order": "ferromagnetic", "kind_of_order_is_decided_in_this_method": false}, "notes_on_the_results": {"notes": ["The second strongest line, at 299 cm⁻¹, is 99% as strong as the strongest, so a small error could make them change places.", "The Born charges, as means over directions and each element's atoms, are 4.30 for Bi, 3.11 for Fe and −2.74 for O. A line's dipole needn't follow from the mean Born charges, since their principal values run from 3.28 to 5.73 for Bi and from −4.10 to −1.34 for O.", "The remaining notes are on the crystal's structure and ground state.", "The crystal's relaxation began in space group I23 with 33 atoms in the primitive cell, and didn't keep that symmetry.", "The magnetic order is undecided, since the lowest states are too close to rank with confidence. The spins lie 8.8 Å or more apart and hardly couple, so they would be paramagnetic at all but the lowest temperatures.", "The gap depends on the order: in r²SCAN+U and on the same k-points, another state, with opposed spins and no net moment, has a gap that is 0.06 eV wider.", "The ground state's band edges weren't searched for again with spin–orbit coupling, so its gap with that may be too wide."]}, "run_times": {"this_property": ["r²SCAN+U finite-difference Γ-point phonons with their ground state, 2 runs (33 atoms, spin-polarised): 62 min (45 k-points) and 7.0 h (192 k-points) on 16 vCPUs (AMD EPYC).", "r²SCAN+U single point with Berry-phase polarisation, 51 runs (33 atoms, 5×5×5 k-mesh, spin-polarised): 6.5 to 25 min each on 16 vCPUs, summing to 10 h.", "HSE06 single point (33 atoms, 3×3×3 k-mesh, spin-polarised): 15 min on 16 vCPUs (AMD EPYC).", "HSE06 DFPT permittivity and Born charges with their ground state (33 atoms, 3×3×3 k-mesh, spin-polarised): 87 min on 32 vCPUs (AMD EPYC).", "Together these used 344 vCPU-hours."]}}